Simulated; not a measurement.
{"series": "on several surfaces: Ti(OEt)₄ monomer binds at X–H and loses OEt as EtOH", "what_changes": "the surface", "about": "These values are gathered from the members' own records, and the series may have further members that aren't given here. A pair of members is compared in the methods that have both. The methods disagree on it if two put it in opposite orders, each by more than any stated margin, and it's otherwise too close to tell if one is within that margin. Signs are counted likewise. A percentage is null where the mean size is within the margin. Agreement between methods doesn't show that they're right.", "quantities": [{"quantity": "the barrier from the lowest earlier minimum on the surface to the saddle, in eV", "methods_and_checks": [{"for": ["Si(100)-(2×1), with one H on each dimer atom"], "about": "Plane-wave PAW DFT on slabs in VASP 6.6.1, with no zero-point terms. A learned potential proposed the structures, r²SCAN+rVV10 converged them, and any other method is a single point on those. This sort of step hasn't been checked against measurements. Where 17 of our saddles' energies from the gas were set against experiments, mostly for small molecules on silicon and metals, r²SCAN+rVV10 was off by 0.38 eV on average (70% of their mean size), and too low in 16. On the same structures the error was 0.30 eV (55%) in rev-vdW-DF2, 0.28 eV (51%) in RPBE. These checks, and any counts of repeated searches, are from calculations in our DFT code, another code. On our DFT code's structures for 81 cases, VASP's barriers and energies differed from that code's by a mean 0.016 eV in r²SCAN+rVV10 (1.4% of their mean size), by 0.009 eV or less in HSE06-D3(BJ) and RPBE (under 1%), and by 0.031 eV in rev-vdW-DF2 (3%). In the 38 quickest of 64 cases that were repeated whole, r²SCAN+rVV10's values differed by a median 0.013 eV (1%). But three of those searches ended with another path or site, and had values up to fourfold, or 1.5 eV, apart. RPBE has no dispersion term, so can put a state that dispersion binds, as it does a large adsorbed molecule, far too high. The methods' agreement is therefore also counted without it. A value “on a cluster” is a hybrid's on the slab, corrected to the named method on a cluster that is cut from it, and so isn't independent of that hybrid's."}, {"for": ["hydroxylated α-Al₂O₃(0001), with 15.3 bridging OH per nm²"], "about": "Plane-wave PAW DFT on slabs in VASP 6.6.1, with no zero-point terms. A learned potential proposed the structures, r²SCAN+rVV10 converged them, and any other method is a single point on those. This sort of step missed our check against measurements. Against 4 measured apparent activation energies, of silanes with silica's OH and of water with Al–CH₃, with zero-point terms added, r²SCAN+rVV10 was off by 0.27 eV on average (31% of their mean size), and too low in 2. On the same structures the error was 0.26 eV (30%) in HSE06-D3(BJ), 0.28 eV (33%) in rev-vdW-DF2, 0.48 eV (56%) in RPBE. Of 5 differences over 0.3 eV between those cases, r²SCAN+rVV10 had the right sign in 3, and was off by 0.45 eV (55%) on average. One reference was measured in supercritical CO₂, and one is our slope through two measured rates. No barrier of a metal precursor, or on a nitride, was checked. As a rough test of energies, one molecule's ligand exchanges in r²SCAN+rVV10 released this share of a whole cycle's measured heat, which includes the film's condensation: 72% for Al₂O₃. These checks, and any counts of repeated searches, are from calculations in our DFT code, another code. On our DFT code's structures for 81 cases, VASP's barriers and energies differed from that code's by a mean 0.016 eV in r²SCAN+rVV10 (1.4% of their mean size), by 0.009 eV or less in HSE06-D3(BJ) and RPBE (under 1%), and by 0.031 eV in rev-vdW-DF2 (3%). In the 38 quickest of 64 cases that were repeated whole, r²SCAN+rVV10's values differed by a median 0.013 eV (1%). But three of those searches ended with another path or site, and had values up to fourfold, or 1.5 eV, apart. RPBE has no dispersion term, so can put a state that dispersion binds, as it does a large adsorbed molecule, far too high. The methods' agreement is therefore also counted without it."}, {"for": ["α-cristobalite SiO₂(101) with 4.9 single silanols per nm²", "β-Si₃N₄(0001) with 6.0 NH₂ and 6.0 NH per nm²"], "about": "Plane-wave PAW DFT on slabs in VASP 6.6.1, with no zero-point terms. A learned potential proposed the structures, r²SCAN+rVV10 converged them, and any other method is a single point on those. This sort of step missed our check against measurements. Against 4 measured apparent activation energies, of silanes with silica's OH and of water with Al–CH₃, with zero-point terms added, r²SCAN+rVV10 was off by 0.27 eV on average (31% of their mean size), and too low in 2. On the same structures the error was 0.26 eV (30%) in HSE06-D3(BJ), 0.28 eV (33%) in rev-vdW-DF2, 0.48 eV (56%) in RPBE. Of 5 differences over 0.3 eV between those cases, r²SCAN+rVV10 had the right sign in 3, and was off by 0.45 eV (55%) on average. One reference was measured in supercritical CO₂, and one is our slope through two measured rates. No barrier of a metal precursor, or on a nitride, was checked. As a rough test of energies, one molecule's ligand exchanges in r²SCAN+rVV10 released this share of a whole cycle's measured heat, which includes the film's condensation: 72% for Al₂O₃. These checks, and any counts of repeated searches, are from calculations in our DFT code, another code. On our DFT code's structures for 81 cases, VASP's barriers and energies differed from that code's by a mean 0.016 eV in r²SCAN+rVV10 (1.4% of their mean size), by 0.009 eV or less in HSE06-D3(BJ) and RPBE (under 1%), and by 0.031 eV in rev-vdW-DF2 (3%). In the 38 quickest of 64 cases that were repeated whole, r²SCAN+rVV10's values differed by a median 0.013 eV (1%). But three of those searches ended with another path or site, and had values up to fourfold, or 1.5 eV, apart. RPBE has no dispersion term, so can put a state that dispersion binds, as it does a large adsorbed molecule, far too high. The methods' agreement is therefore also counted without it. A value “on a cluster” is a hybrid's on the slab, corrected to the named method on a cluster that is cut from it, and so isn't independent of that hybrid's."}], "members": [{"member": "Si(100)-(2×1), with one H on each dimer atom", "note": "Its own record lists a doubt.", "r²SCAN+rVV10": 1.22, "HSE06-D3(BJ)": 1.16, "rev-vdW-DF2": 1.17, "RPBE": 1.1, "ωB97M-V on a cluster": 1.39}, {"member": "hydroxylated α-Al₂O₃(0001), with 15.3 bridging OH per nm²", "r²SCAN+rVV10": 0.42, "HSE06-D3(BJ)": 0.48, "rev-vdW-DF2": 0.36, "RPBE": 0.79}, {"member": "α-cristobalite SiO₂(101) with 4.9 single silanols per nm²", "r²SCAN+rVV10": 0.19, "HSE06-D3(BJ)": 0.4, "rev-vdW-DF2": 0.3, "RPBE": 0.74, "ωB97M-V on a cluster": 0.28}, {"member": "β-Si₃N₄(0001) with 6.0 NH₂ and 6.0 NH per nm²", "r²SCAN+rVV10": 0.67, "HSE06-D3(BJ)": 0.7, "rev-vdW-DF2": 0.63, "RPBE": 0.84, "ωB97M-V on a cluster": 0.79}], "agreement": {"margin": 0.03, "all methods but RPBE and ωB97M-V on a cluster": {"on_each_member's_sign": {"agree": 4, "disagree": 0}, "on_each_pair's_order": {"agree": 6, "disagree": 0}}, "all methods": {"on_each_member's_sign": {"agree": 4, "disagree": 0}, "on_each_pair's_order": {"agree": 6, "disagree": 0}}, "HSE06-D3(BJ) against r²SCAN+rVV10": {"on_each_member's_sign": {"agree": 4, "disagree": 0}, "on_each_pair's_order": {"agree": 6, "disagree": 0}, "mean_difference": 0.06, "mean_absolute_difference_as_percent_of_the_mean_size": 14.4, "mean_absolute_difference_in_changes_between_members_as_percent_of_their_mean_size": 25.1}, "rev-vdW-DF2 against r²SCAN+rVV10": {"on_each_member's_sign": {"agree": 4, "disagree": 0}, "on_each_pair's_order": {"agree": 6, "disagree": 0}, "mean_difference": -0.01, "mean_absolute_difference_as_percent_of_the_mean_size": 10.4, "mean_absolute_difference_in_changes_between_members_as_percent_of_their_mean_size": 15.6}, "RPBE against r²SCAN+rVV10": {"on_each_member's_sign": {"agree": 4, "disagree": 0}, "on_each_pair's_order": {"agree": 6, "disagree": 0}, "mean_difference": 0.243, "mean_absolute_difference_as_percent_of_the_mean_size": 48.4, "mean_absolute_difference_in_changes_between_members_as_percent_of_their_mean_size": 66.2}, "ωB97M-V on a cluster against r²SCAN+rVV10": {"on_each_member's_sign": {"agree": 3, "disagree": 0}, "on_each_pair's_order": {"agree": 3, "disagree": 0}, "mean_difference": 0.127, "mean_absolute_difference_as_percent_of_the_mean_size": 18.3, "mean_absolute_difference_in_changes_between_members_as_percent_of_their_mean_size": 7.8}}}, {"quantity": "the largest rise on the whole way from the reactants to the products, any desorption included, in eV", "methods_and_checks": [{"for": ["Si(100)-(2×1), with one H on each dimer atom"], "about": "Plane-wave PAW DFT on slabs in VASP 6.6.1, with no zero-point terms. A learned potential proposed the structures, r²SCAN+rVV10 converged them, and any other method is a single point on those. This sort of step hasn't been checked against measurements. Where 17 of our saddles' energies from the gas were set against experiments, mostly for small molecules on silicon and metals, r²SCAN+rVV10 was off by 0.38 eV on average (70% of their mean size), and too low in 16. On the same structures the error was 0.30 eV (55%) in rev-vdW-DF2, 0.28 eV (51%) in RPBE. These checks, and any counts of repeated searches, are from calculations in our DFT code, another code. On our DFT code's structures for 81 cases, VASP's barriers and energies differed from that code's by a mean 0.016 eV in r²SCAN+rVV10 (1.4% of their mean size), by 0.009 eV or less in HSE06-D3(BJ) and RPBE (under 1%), and by 0.031 eV in rev-vdW-DF2 (3%). In the 38 quickest of 64 cases that were repeated whole, r²SCAN+rVV10's values differed by a median 0.013 eV (1%). But three of those searches ended with another path or site, and had values up to fourfold, or 1.5 eV, apart. RPBE has no dispersion term, so can put a state that dispersion binds, as it does a large adsorbed molecule, far too high. The methods' agreement is therefore also counted without it. A value “on a cluster” is a hybrid's on the slab, corrected to the named method on a cluster that is cut from it, and so isn't independent of that hybrid's."}, {"for": ["hydroxylated α-Al₂O₃(0001), with 15.3 bridging OH per nm²"], "about": "Plane-wave PAW DFT on slabs in VASP 6.6.1, with no zero-point terms. A learned potential proposed the structures, r²SCAN+rVV10 converged them, and any other method is a single point on those. This sort of step missed our check against measurements. Against 4 measured apparent activation energies, of silanes with silica's OH and of water with Al–CH₃, with zero-point terms added, r²SCAN+rVV10 was off by 0.27 eV on average (31% of their mean size), and too low in 2. On the same structures the error was 0.26 eV (30%) in HSE06-D3(BJ), 0.28 eV (33%) in rev-vdW-DF2, 0.48 eV (56%) in RPBE. Of 5 differences over 0.3 eV between those cases, r²SCAN+rVV10 had the right sign in 3, and was off by 0.45 eV (55%) on average. One reference was measured in supercritical CO₂, and one is our slope through two measured rates. No barrier of a metal precursor, or on a nitride, was checked. As a rough test of energies, one molecule's ligand exchanges in r²SCAN+rVV10 released this share of a whole cycle's measured heat, which includes the film's condensation: 72% for Al₂O₃. These checks, and any counts of repeated searches, are from calculations in our DFT code, another code. On our DFT code's structures for 81 cases, VASP's barriers and energies differed from that code's by a mean 0.016 eV in r²SCAN+rVV10 (1.4% of their mean size), by 0.009 eV or less in HSE06-D3(BJ) and RPBE (under 1%), and by 0.031 eV in rev-vdW-DF2 (3%). In the 38 quickest of 64 cases that were repeated whole, r²SCAN+rVV10's values differed by a median 0.013 eV (1%). But three of those searches ended with another path or site, and had values up to fourfold, or 1.5 eV, apart. RPBE has no dispersion term, so can put a state that dispersion binds, as it does a large adsorbed molecule, far too high. The methods' agreement is therefore also counted without it."}, {"for": ["α-cristobalite SiO₂(101) with 4.9 single silanols per nm²", "β-Si₃N₄(0001) with 6.0 NH₂ and 6.0 NH per nm²"], "about": "Plane-wave PAW DFT on slabs in VASP 6.6.1, with no zero-point terms. A learned potential proposed the structures, r²SCAN+rVV10 converged them, and any other method is a single point on those. This sort of step missed our check against measurements. Against 4 measured apparent activation energies, of silanes with silica's OH and of water with Al–CH₃, with zero-point terms added, r²SCAN+rVV10 was off by 0.27 eV on average (31% of their mean size), and too low in 2. On the same structures the error was 0.26 eV (30%) in HSE06-D3(BJ), 0.28 eV (33%) in rev-vdW-DF2, 0.48 eV (56%) in RPBE. Of 5 differences over 0.3 eV between those cases, r²SCAN+rVV10 had the right sign in 3, and was off by 0.45 eV (55%) on average. One reference was measured in supercritical CO₂, and one is our slope through two measured rates. No barrier of a metal precursor, or on a nitride, was checked. As a rough test of energies, one molecule's ligand exchanges in r²SCAN+rVV10 released this share of a whole cycle's measured heat, which includes the film's condensation: 72% for Al₂O₃. These checks, and any counts of repeated searches, are from calculations in our DFT code, another code. On our DFT code's structures for 81 cases, VASP's barriers and energies differed from that code's by a mean 0.016 eV in r²SCAN+rVV10 (1.4% of their mean size), by 0.009 eV or less in HSE06-D3(BJ) and RPBE (under 1%), and by 0.031 eV in rev-vdW-DF2 (3%). In the 38 quickest of 64 cases that were repeated whole, r²SCAN+rVV10's values differed by a median 0.013 eV (1%). But three of those searches ended with another path or site, and had values up to fourfold, or 1.5 eV, apart. RPBE has no dispersion term, so can put a state that dispersion binds, as it does a large adsorbed molecule, far too high. The methods' agreement is therefore also counted without it. A value “on a cluster” is a hybrid's on the slab, corrected to the named method on a cluster that is cut from it, and so isn't independent of that hybrid's."}], "members": [{"member": "Si(100)-(2×1), with one H on each dimer atom", "note": "Its own record lists a doubt.", "r²SCAN+rVV10": 1.3, "HSE06-D3(BJ)": 1.16, "rev-vdW-DF2": 1.22, "RPBE": 1.7, "ωB97M-V on a cluster": 1.39}, {"member": "hydroxylated α-Al₂O₃(0001), with 15.3 bridging OH per nm²", "r²SCAN+rVV10": 0.94, "HSE06-D3(BJ)": 0.79, "rev-vdW-DF2": 0.83, "RPBE": 1.27}, {"member": "α-cristobalite SiO₂(101) with 4.9 single silanols per nm²", "r²SCAN+rVV10": 0.8, "HSE06-D3(BJ)": 0.64, "rev-vdW-DF2": 0.7, "RPBE": 0.78, "ωB97M-V on a cluster": 0.72}, {"member": "β-Si₃N₄(0001) with 6.0 NH₂ and 6.0 NH per nm²", "r²SCAN+rVV10": 1.2, "HSE06-D3(BJ)": 1.02, "rev-vdW-DF2": 1.04, "RPBE": 1.45, "ωB97M-V on a cluster": 1.08}], "agreement": {"margin": 0.03, "all methods but RPBE and ωB97M-V on a cluster": {"on_each_member's_sign": {"agree": 4, "disagree": 0}, "on_each_pair's_order": {"agree": 6, "disagree": 0}}, "all methods": {"on_each_member's_sign": {"agree": 4, "disagree": 0}, "on_each_pair's_order": {"agree": 6, "disagree": 0}}, "HSE06-D3(BJ) against r²SCAN+rVV10": {"on_each_member's_sign": {"agree": 4, "disagree": 0}, "on_each_pair's_order": {"agree": 6, "disagree": 0}, "mean_difference": -0.158, "mean_absolute_difference_as_percent_of_the_mean_size": 14.9, "mean_absolute_difference_in_changes_between_members_as_percent_of_their_mean_size": 7.4}, "rev-vdW-DF2 against r²SCAN+rVV10": {"on_each_member's_sign": {"agree": 4, "disagree": 0}, "on_each_pair's_order": {"agree": 6, "disagree": 0}, "mean_difference": -0.113, "mean_absolute_difference_as_percent_of_the_mean_size": 10.6, "mean_absolute_difference_in_changes_between_members_as_percent_of_their_mean_size": 14.2}, "RPBE against r²SCAN+rVV10": {"on_each_member's_sign": {"agree": 4, "disagree": 0}, "on_each_pair's_order": {"agree": 6, "disagree": 0}, "mean_difference": 0.24, "mean_absolute_difference_as_percent_of_the_mean_size": 23.6, "mean_absolute_difference_in_changes_between_members_as_percent_of_their_mean_size": 76.1}, "ωB97M-V on a cluster against r²SCAN+rVV10": {"on_each_member's_sign": {"agree": 3, "disagree": 0}, "on_each_pair's_order": {"agree": 3, "disagree": 0}, "mean_difference": -0.0367, "mean_absolute_difference_as_percent_of_the_mean_size": 8.8, "mean_absolute_difference_in_changes_between_members_as_percent_of_their_mean_size": 42.0}}}, {"quantity": "the saddle's energy from the gas, in eV", "methods_and_checks": [{"for": ["Si(100)-(2×1), with one H on each dimer atom"], "about": "Plane-wave PAW DFT on slabs in VASP 6.6.1, with no zero-point terms. A learned potential proposed the structures, r²SCAN+rVV10 converged them, and any other method is a single point on those. This sort of step hasn't been checked against measurements. Where 17 of our saddles' energies from the gas were set against experiments, mostly for small molecules on silicon and metals, r²SCAN+rVV10 was off by 0.38 eV on average (70% of their mean size), and too low in 16. On the same structures the error was 0.30 eV (55%) in rev-vdW-DF2, 0.28 eV (51%) in RPBE. These checks, and any counts of repeated searches, are from calculations in our DFT code, another code. On our DFT code's structures for 81 cases, VASP's barriers and energies differed from that code's by a mean 0.016 eV in r²SCAN+rVV10 (1.4% of their mean size), by 0.009 eV or less in HSE06-D3(BJ) and RPBE (under 1%), and by 0.031 eV in rev-vdW-DF2 (3%). In the 38 quickest of 64 cases that were repeated whole, r²SCAN+rVV10's values differed by a median 0.013 eV (1%). But three of those searches ended with another path or site, and had values up to fourfold, or 1.5 eV, apart. RPBE has no dispersion term, so can put a state that dispersion binds, as it does a large adsorbed molecule, far too high. The methods' agreement is therefore also counted without it. A value “on a cluster” is a hybrid's on the slab, corrected to the named method on a cluster that is cut from it, and so isn't independent of that hybrid's."}, {"for": ["hydroxylated α-Al₂O₃(0001), with 15.3 bridging OH per nm²"], "about": "Plane-wave PAW DFT on slabs in VASP 6.6.1, with no zero-point terms. A learned potential proposed the structures, r²SCAN+rVV10 converged them, and any other method is a single point on those. This sort of step missed our check against measurements. Against 4 measured apparent activation energies, of silanes with silica's OH and of water with Al–CH₃, with zero-point terms added, r²SCAN+rVV10 was off by 0.27 eV on average (31% of their mean size), and too low in 2. On the same structures the error was 0.26 eV (30%) in HSE06-D3(BJ), 0.28 eV (33%) in rev-vdW-DF2, 0.48 eV (56%) in RPBE. Of 5 differences over 0.3 eV between those cases, r²SCAN+rVV10 had the right sign in 3, and was off by 0.45 eV (55%) on average. One reference was measured in supercritical CO₂, and one is our slope through two measured rates. No barrier of a metal precursor, or on a nitride, was checked. As a rough test of energies, one molecule's ligand exchanges in r²SCAN+rVV10 released this share of a whole cycle's measured heat, which includes the film's condensation: 72% for Al₂O₃. These checks, and any counts of repeated searches, are from calculations in our DFT code, another code. On our DFT code's structures for 81 cases, VASP's barriers and energies differed from that code's by a mean 0.016 eV in r²SCAN+rVV10 (1.4% of their mean size), by 0.009 eV or less in HSE06-D3(BJ) and RPBE (under 1%), and by 0.031 eV in rev-vdW-DF2 (3%). In the 38 quickest of 64 cases that were repeated whole, r²SCAN+rVV10's values differed by a median 0.013 eV (1%). But three of those searches ended with another path or site, and had values up to fourfold, or 1.5 eV, apart. RPBE has no dispersion term, so can put a state that dispersion binds, as it does a large adsorbed molecule, far too high. The methods' agreement is therefore also counted without it."}, {"for": ["α-cristobalite SiO₂(101) with 4.9 single silanols per nm²", "β-Si₃N₄(0001) with 6.0 NH₂ and 6.0 NH per nm²"], "about": "Plane-wave PAW DFT on slabs in VASP 6.6.1, with no zero-point terms. A learned potential proposed the structures, r²SCAN+rVV10 converged them, and any other method is a single point on those. This sort of step missed our check against measurements. Against 4 measured apparent activation energies, of silanes with silica's OH and of water with Al–CH₃, with zero-point terms added, r²SCAN+rVV10 was off by 0.27 eV on average (31% of their mean size), and too low in 2. On the same structures the error was 0.26 eV (30%) in HSE06-D3(BJ), 0.28 eV (33%) in rev-vdW-DF2, 0.48 eV (56%) in RPBE. Of 5 differences over 0.3 eV between those cases, r²SCAN+rVV10 had the right sign in 3, and was off by 0.45 eV (55%) on average. One reference was measured in supercritical CO₂, and one is our slope through two measured rates. No barrier of a metal precursor, or on a nitride, was checked. As a rough test of energies, one molecule's ligand exchanges in r²SCAN+rVV10 released this share of a whole cycle's measured heat, which includes the film's condensation: 72% for Al₂O₃. These checks, and any counts of repeated searches, are from calculations in our DFT code, another code. On our DFT code's structures for 81 cases, VASP's barriers and energies differed from that code's by a mean 0.016 eV in r²SCAN+rVV10 (1.4% of their mean size), by 0.009 eV or less in HSE06-D3(BJ) and RPBE (under 1%), and by 0.031 eV in rev-vdW-DF2 (3%). In the 38 quickest of 64 cases that were repeated whole, r²SCAN+rVV10's values differed by a median 0.013 eV (1%). But three of those searches ended with another path or site, and had values up to fourfold, or 1.5 eV, apart. RPBE has no dispersion term, so can put a state that dispersion binds, as it does a large adsorbed molecule, far too high. The methods' agreement is therefore also counted without it. A value “on a cluster” is a hybrid's on the slab, corrected to the named method on a cluster that is cut from it, and so isn't independent of that hybrid's."}], "members": [{"member": "Si(100)-(2×1), with one H on each dimer atom", "note": "Its own record lists a doubt.", "r²SCAN+rVV10": 0.48, "HSE06-D3(BJ)": 0.29, "rev-vdW-DF2": 0.43, "RPBE": 1.7, "ωB97M-V on a cluster": 0.54}, {"member": "hydroxylated α-Al₂O₃(0001), with 15.3 bridging OH per nm²", "r²SCAN+rVV10": -1.23, "HSE06-D3(BJ)": -1.24, "rev-vdW-DF2": -1.09, "RPBE": 1.27}, {"member": "α-cristobalite SiO₂(101) with 4.9 single silanols per nm²", "r²SCAN+rVV10": -1.3, "HSE06-D3(BJ)": -1.15, "rev-vdW-DF2": -1.06, "RPBE": 0.78, "ωB97M-V on a cluster": -1.22}, {"member": "β-Si₃N₄(0001) with 6.0 NH₂ and 6.0 NH per nm²", "r²SCAN+rVV10": -0.45, "HSE06-D3(BJ)": -0.43, "rev-vdW-DF2": -0.26, "RPBE": 1.45, "ωB97M-V on a cluster": -0.37}], "agreement": {"margin": 0.03, "all methods but RPBE and ωB97M-V on a cluster": {"on_each_member's_sign": {"agree": 4, "disagree": 0}, "on_each_pair's_order": {"agree": 5, "disagree": 1}}, "all methods": {"on_each_member's_sign": {"agree": 1, "disagree": 3}, "on_each_pair's_order": {"agree": 5, "disagree": 1}}, "HSE06-D3(BJ) against r²SCAN+rVV10": {"on_each_member's_sign": {"agree": 4, "disagree": 0}, "on_each_pair's_order": {"agree": 5, "disagree": 1}, "mean_difference": -0.0075, "mean_absolute_difference_as_percent_of_the_mean_size": 10.7, "mean_absolute_difference_in_changes_between_members_as_percent_of_their_mean_size": 17.2}, "rev-vdW-DF2 against r²SCAN+rVV10": {"on_each_member's_sign": {"agree": 4, "disagree": 0}, "on_each_pair's_order": {"agree": 5, "disagree": 0, "too_close_to_tell": 1}, "mean_difference": 0.13, "mean_absolute_difference_as_percent_of_the_mean_size": 17.9, "mean_absolute_difference_in_changes_between_members_as_percent_of_their_mean_size": 15.0}, "RPBE against r²SCAN+rVV10": {"on_each_member's_sign": {"agree": 1, "disagree": 3}, "on_each_pair's_order": {"agree": 6, "disagree": 0}, "mean_difference": 1.93, "mean_absolute_difference_as_percent_of_the_mean_size": 222.5, "mean_absolute_difference_in_changes_between_members_as_percent_of_their_mean_size": 65.7}, "ωB97M-V on a cluster against r²SCAN+rVV10": {"on_each_member's_sign": {"agree": 3, "disagree": 0}, "on_each_pair's_order": {"agree": 3, "disagree": 0}, "mean_difference": 0.0733, "mean_absolute_difference_as_percent_of_the_mean_size": 9.9, "mean_absolute_difference_in_changes_between_members_as_percent_of_their_mean_size": 1.1}}}, {"quantity": "the adsorption energy, in eV", "methods_and_checks": [{"for": ["Si(100)-(2×1), with one H on each dimer atom"], "about": "Plane-wave PAW DFT on slabs in VASP 6.6.1, with no zero-point terms. A learned potential proposed the structures, r²SCAN+rVV10 converged them, and any other method is a single point on those. This sort of step hasn't been checked against measurements. Where 17 of our saddles' energies from the gas were set against experiments, mostly for small molecules on silicon and metals, r²SCAN+rVV10 was off by 0.38 eV on average (70% of their mean size), and too low in 16. On the same structures the error was 0.30 eV (55%) in rev-vdW-DF2, 0.28 eV (51%) in RPBE. These checks, and any counts of repeated searches, are from calculations in our DFT code, another code. On our DFT code's structures for 81 cases, VASP's barriers and energies differed from that code's by a mean 0.016 eV in r²SCAN+rVV10 (1.4% of their mean size), by 0.009 eV or less in HSE06-D3(BJ) and RPBE (under 1%), and by 0.031 eV in rev-vdW-DF2 (3%). In the 38 quickest of 64 cases that were repeated whole, r²SCAN+rVV10's values differed by a median 0.013 eV (1%). But three of those searches ended with another path or site, and had values up to fourfold, or 1.5 eV, apart. RPBE has no dispersion term, so can put a state that dispersion binds, as it does a large adsorbed molecule, far too high. The methods' agreement is therefore also counted without it. A value “on a cluster” is a hybrid's on the slab, corrected to the named method on a cluster that is cut from it, and so isn't independent of that hybrid's."}, {"for": ["hydroxylated α-Al₂O₃(0001), with 15.3 bridging OH per nm²"], "about": "Plane-wave PAW DFT on slabs in VASP 6.6.1, with no zero-point terms. A learned potential proposed the structures, r²SCAN+rVV10 converged them, and any other method is a single point on those. This sort of step missed our check against measurements. Against 4 measured apparent activation energies, of silanes with silica's OH and of water with Al–CH₃, with zero-point terms added, r²SCAN+rVV10 was off by 0.27 eV on average (31% of their mean size), and too low in 2. On the same structures the error was 0.26 eV (30%) in HSE06-D3(BJ), 0.28 eV (33%) in rev-vdW-DF2, 0.48 eV (56%) in RPBE. Of 5 differences over 0.3 eV between those cases, r²SCAN+rVV10 had the right sign in 3, and was off by 0.45 eV (55%) on average. One reference was measured in supercritical CO₂, and one is our slope through two measured rates. No barrier of a metal precursor, or on a nitride, was checked. As a rough test of energies, one molecule's ligand exchanges in r²SCAN+rVV10 released this share of a whole cycle's measured heat, which includes the film's condensation: 72% for Al₂O₃. These checks, and any counts of repeated searches, are from calculations in our DFT code, another code. On our DFT code's structures for 81 cases, VASP's barriers and energies differed from that code's by a mean 0.016 eV in r²SCAN+rVV10 (1.4% of their mean size), by 0.009 eV or less in HSE06-D3(BJ) and RPBE (under 1%), and by 0.031 eV in rev-vdW-DF2 (3%). In the 38 quickest of 64 cases that were repeated whole, r²SCAN+rVV10's values differed by a median 0.013 eV (1%). But three of those searches ended with another path or site, and had values up to fourfold, or 1.5 eV, apart. RPBE has no dispersion term, so can put a state that dispersion binds, as it does a large adsorbed molecule, far too high. The methods' agreement is therefore also counted without it."}, {"for": ["α-cristobalite SiO₂(101) with 4.9 single silanols per nm²", "β-Si₃N₄(0001) with 6.0 NH₂ and 6.0 NH per nm²"], "about": "Plane-wave PAW DFT on slabs in VASP 6.6.1, with no zero-point terms. A learned potential proposed the structures, r²SCAN+rVV10 converged them, and any other method is a single point on those. This sort of step missed our check against measurements. Against 4 measured apparent activation energies, of silanes with silica's OH and of water with Al–CH₃, with zero-point terms added, r²SCAN+rVV10 was off by 0.27 eV on average (31% of their mean size), and too low in 2. On the same structures the error was 0.26 eV (30%) in HSE06-D3(BJ), 0.28 eV (33%) in rev-vdW-DF2, 0.48 eV (56%) in RPBE. Of 5 differences over 0.3 eV between those cases, r²SCAN+rVV10 had the right sign in 3, and was off by 0.45 eV (55%) on average. One reference was measured in supercritical CO₂, and one is our slope through two measured rates. No barrier of a metal precursor, or on a nitride, was checked. As a rough test of energies, one molecule's ligand exchanges in r²SCAN+rVV10 released this share of a whole cycle's measured heat, which includes the film's condensation: 72% for Al₂O₃. These checks, and any counts of repeated searches, are from calculations in our DFT code, another code. On our DFT code's structures for 81 cases, VASP's barriers and energies differed from that code's by a mean 0.016 eV in r²SCAN+rVV10 (1.4% of their mean size), by 0.009 eV or less in HSE06-D3(BJ) and RPBE (under 1%), and by 0.031 eV in rev-vdW-DF2 (3%). In the 38 quickest of 64 cases that were repeated whole, r²SCAN+rVV10's values differed by a median 0.013 eV (1%). But three of those searches ended with another path or site, and had values up to fourfold, or 1.5 eV, apart. RPBE has no dispersion term, so can put a state that dispersion binds, as it does a large adsorbed molecule, far too high. The methods' agreement is therefore also counted without it. A value “on a cluster” is a hybrid's on the slab, corrected to the named method on a cluster that is cut from it, and so isn't independent of that hybrid's."}], "members": [{"member": "Si(100)-(2×1), with one H on each dimer atom", "note": "Its own record lists a doubt.", "r²SCAN+rVV10": -0.74, "HSE06-D3(BJ)": -0.87, "rev-vdW-DF2": -0.73, "RPBE": 0.61, "ωB97M-V on a cluster": -0.85}, {"member": "hydroxylated α-Al₂O₃(0001), with 15.3 bridging OH per nm²", "r²SCAN+rVV10": -1.65, "HSE06-D3(BJ)": -1.72, "rev-vdW-DF2": -1.45, "RPBE": 0.48}, {"member": "α-cristobalite SiO₂(101) with 4.9 single silanols per nm²", "r²SCAN+rVV10": -1.49, "HSE06-D3(BJ)": -1.54, "rev-vdW-DF2": -1.36, "RPBE": 0.05, "ωB97M-V on a cluster": -1.5}, {"member": "β-Si₃N₄(0001) with 6.0 NH₂ and 6.0 NH per nm²", "r²SCAN+rVV10": -1.12, "HSE06-D3(BJ)": -1.12, "rev-vdW-DF2": -0.89, "RPBE": 0.6, "ωB97M-V on a cluster": -1.16}], "agreement": {"margin": 0.03, "all methods but RPBE and ωB97M-V on a cluster": {"on_each_member's_sign": {"agree": 4, "disagree": 0}, "on_each_pair's_order": {"agree": 6, "disagree": 0}}, "all methods": {"on_each_member's_sign": {"agree": 0, "disagree": 4}, "on_each_pair's_order": {"agree": 4, "disagree": 1, "too_close_to_tell": 1}}, "HSE06-D3(BJ) against r²SCAN+rVV10": {"on_each_member's_sign": {"agree": 4, "disagree": 0}, "on_each_pair's_order": {"agree": 6, "disagree": 0}, "mean_difference": -0.0625, "mean_absolute_difference_as_percent_of_the_mean_size": 5.0, "mean_absolute_difference_in_changes_between_members_as_percent_of_their_mean_size": 13.2}, "rev-vdW-DF2 against r²SCAN+rVV10": {"on_each_member's_sign": {"agree": 4, "disagree": 0}, "on_each_pair's_order": {"agree": 6, "disagree": 0}, "mean_difference": 0.142, "mean_absolute_difference_as_percent_of_the_mean_size": 11.4, "mean_absolute_difference_in_changes_between_members_as_percent_of_their_mean_size": 23.5}, "RPBE against r²SCAN+rVV10": {"on_each_member's_sign": {"agree": 0, "disagree": 4}, "on_each_pair's_order": {"agree": 4, "disagree": 1, "too_close_to_tell": 1}, "mean_difference": 1.69, "mean_absolute_difference_as_percent_of_the_mean_size": 134.8, "mean_absolute_difference_in_changes_between_members_as_percent_of_their_mean_size": 81.3}, "ωB97M-V on a cluster against r²SCAN+rVV10": {"on_each_member's_sign": {"agree": 3, "disagree": 0}, "on_each_pair's_order": {"agree": 3, "disagree": 0}, "mean_difference": -0.0533, "mean_absolute_difference_as_percent_of_the_mean_size": 4.8, "mean_absolute_difference_in_changes_between_members_as_percent_of_their_mean_size": 13.3}}}, {"quantity": "the reaction energy, in eV", "methods_and_checks": [{"for": ["Si(100)-(2×1), with one H on each dimer atom"], "about": "Plane-wave PAW DFT on slabs in VASP 6.6.1, with no zero-point terms. A learned potential proposed the structures, r²SCAN+rVV10 converged them, and any other method is a single point on those. This sort of step hasn't been checked against measurements. Where 17 of our saddles' energies from the gas were set against experiments, mostly for small molecules on silicon and metals, r²SCAN+rVV10 was off by 0.38 eV on average (70% of their mean size), and too low in 16. On the same structures the error was 0.30 eV (55%) in rev-vdW-DF2, 0.28 eV (51%) in RPBE. These checks, and any counts of repeated searches, are from calculations in our DFT code, another code. On our DFT code's structures for 81 cases, VASP's barriers and energies differed from that code's by a mean 0.016 eV in r²SCAN+rVV10 (1.4% of their mean size), by 0.009 eV or less in HSE06-D3(BJ) and RPBE (under 1%), and by 0.031 eV in rev-vdW-DF2 (3%). In the 38 quickest of 64 cases that were repeated whole, r²SCAN+rVV10's values differed by a median 0.013 eV (1%). But three of those searches ended with another path or site, and had values up to fourfold, or 1.5 eV, apart. RPBE has no dispersion term, so can put a state that dispersion binds, as it does a large adsorbed molecule, far too high. The methods' agreement is therefore also counted without it. A value “on a cluster” is a hybrid's on the slab, corrected to the named method on a cluster that is cut from it, and so isn't independent of that hybrid's."}, {"for": ["hydroxylated α-Al₂O₃(0001), with 15.3 bridging OH per nm²"], "about": "Plane-wave PAW DFT on slabs in VASP 6.6.1, with no zero-point terms. A learned potential proposed the structures, r²SCAN+rVV10 converged them, and any other method is a single point on those. This sort of step missed our check against measurements. Against 4 measured apparent activation energies, of silanes with silica's OH and of water with Al–CH₃, with zero-point terms added, r²SCAN+rVV10 was off by 0.27 eV on average (31% of their mean size), and too low in 2. On the same structures the error was 0.26 eV (30%) in HSE06-D3(BJ), 0.28 eV (33%) in rev-vdW-DF2, 0.48 eV (56%) in RPBE. Of 5 differences over 0.3 eV between those cases, r²SCAN+rVV10 had the right sign in 3, and was off by 0.45 eV (55%) on average. One reference was measured in supercritical CO₂, and one is our slope through two measured rates. No barrier of a metal precursor, or on a nitride, was checked. As a rough test of energies, one molecule's ligand exchanges in r²SCAN+rVV10 released this share of a whole cycle's measured heat, which includes the film's condensation: 72% for Al₂O₃. These checks, and any counts of repeated searches, are from calculations in our DFT code, another code. On our DFT code's structures for 81 cases, VASP's barriers and energies differed from that code's by a mean 0.016 eV in r²SCAN+rVV10 (1.4% of their mean size), by 0.009 eV or less in HSE06-D3(BJ) and RPBE (under 1%), and by 0.031 eV in rev-vdW-DF2 (3%). In the 38 quickest of 64 cases that were repeated whole, r²SCAN+rVV10's values differed by a median 0.013 eV (1%). But three of those searches ended with another path or site, and had values up to fourfold, or 1.5 eV, apart. RPBE has no dispersion term, so can put a state that dispersion binds, as it does a large adsorbed molecule, far too high. The methods' agreement is therefore also counted without it."}, {"for": ["α-cristobalite SiO₂(101) with 4.9 single silanols per nm²", "β-Si₃N₄(0001) with 6.0 NH₂ and 6.0 NH per nm²"], "about": "Plane-wave PAW DFT on slabs in VASP 6.6.1, with no zero-point terms. A learned potential proposed the structures, r²SCAN+rVV10 converged them, and any other method is a single point on those. This sort of step missed our check against measurements. Against 4 measured apparent activation energies, of silanes with silica's OH and of water with Al–CH₃, with zero-point terms added, r²SCAN+rVV10 was off by 0.27 eV on average (31% of their mean size), and too low in 2. On the same structures the error was 0.26 eV (30%) in HSE06-D3(BJ), 0.28 eV (33%) in rev-vdW-DF2, 0.48 eV (56%) in RPBE. Of 5 differences over 0.3 eV between those cases, r²SCAN+rVV10 had the right sign in 3, and was off by 0.45 eV (55%) on average. One reference was measured in supercritical CO₂, and one is our slope through two measured rates. No barrier of a metal precursor, or on a nitride, was checked. As a rough test of energies, one molecule's ligand exchanges in r²SCAN+rVV10 released this share of a whole cycle's measured heat, which includes the film's condensation: 72% for Al₂O₃. These checks, and any counts of repeated searches, are from calculations in our DFT code, another code. On our DFT code's structures for 81 cases, VASP's barriers and energies differed from that code's by a mean 0.016 eV in r²SCAN+rVV10 (1.4% of their mean size), by 0.009 eV or less in HSE06-D3(BJ) and RPBE (under 1%), and by 0.031 eV in rev-vdW-DF2 (3%). In the 38 quickest of 64 cases that were repeated whole, r²SCAN+rVV10's values differed by a median 0.013 eV (1%). But three of those searches ended with another path or site, and had values up to fourfold, or 1.5 eV, apart. RPBE has no dispersion term, so can put a state that dispersion binds, as it does a large adsorbed molecule, far too high. The methods' agreement is therefore also counted without it. A value “on a cluster” is a hybrid's on the slab, corrected to the named method on a cluster that is cut from it, and so isn't independent of that hybrid's."}], "members": [{"member": "Si(100)-(2×1), with one H on each dimer atom", "note": "Its own record lists a doubt. In RPBE another of its products lies lower.", "r²SCAN+rVV10": 0.47, "HSE06-D3(BJ)": 0.12, "rev-vdW-DF2": 0.39, "RPBE": 1.2}, {"member": "hydroxylated α-Al₂O₃(0001), with 15.3 bridging OH per nm²", "r²SCAN+rVV10": -1.25, "HSE06-D3(BJ)": -1.42, "rev-vdW-DF2": -1.06, "RPBE": 0.39}, {"member": "α-cristobalite SiO₂(101) with 4.9 single silanols per nm²", "r²SCAN+rVV10": -1.12, "HSE06-D3(BJ)": -1.25, "rev-vdW-DF2": -1.0, "RPBE": -0.06}, {"member": "β-Si₃N₄(0001) with 6.0 NH₂ and 6.0 NH per nm²", "note": "In RPBE another of its products lies lower.", "r²SCAN+rVV10": -0.03, "HSE06-D3(BJ)": -0.23, "rev-vdW-DF2": 0.06, "RPBE": 0.95}], "agreement": {"margin": 0.03, "all methods but RPBE": {"on_each_member's_sign": {"agree": 3, "disagree": 1}, "on_each_pair's_order": {"agree": 6, "disagree": 0}}, "all methods": {"on_each_member's_sign": {"agree": 2, "disagree": 2}, "on_each_pair's_order": {"agree": 5, "disagree": 1}}, "HSE06-D3(BJ) against r²SCAN+rVV10": {"on_each_member's_sign": {"agree": 3, "disagree": 0, "too_close_to_tell": 1}, "on_each_pair's_order": {"agree": 6, "disagree": 0}, "mean_difference": -0.212, "mean_absolute_difference_as_percent_of_the_mean_size": 29.6, "mean_absolute_difference_in_changes_between_members_as_percent_of_their_mean_size": 11.0}, "rev-vdW-DF2 against r²SCAN+rVV10": {"on_each_member's_sign": {"agree": 3, "disagree": 0, "too_close_to_tell": 1}, "on_each_pair's_order": {"agree": 6, "disagree": 0}, "mean_difference": 0.08, "mean_absolute_difference_as_percent_of_the_mean_size": 16.7, "mean_absolute_difference_in_changes_between_members_as_percent_of_their_mean_size": 13.4}, "RPBE against r²SCAN+rVV10": {"on_each_member's_sign": {"agree": 2, "disagree": 1, "too_close_to_tell": 1}, "on_each_pair's_order": {"agree": 5, "disagree": 1}, "mean_difference": 1.1, "mean_absolute_difference_as_percent_of_the_mean_size": 153.7, "mean_absolute_difference_in_changes_between_members_as_percent_of_their_mean_size": 45.0}}}]}